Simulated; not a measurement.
{"material": "Cu2GeS3", "space_group": "Imm2 (44)", "method": "Plane-wave PAW DFT in our DFT code, on a perfect, fully ordered crystal, which may really be disordered, or stable only at another pressure or temperature. The main method, r²SCAN, relaxed it at 0 K within its space group, and searched its primitive cell for a lower electronic or magnetic state. Its Fermi surface is in r²SCAN, PBEsol, LAK (the meta-GGA of Lebeda, Aschebrock and Kümmel), HSE06 and r²SCAN with spin–orbit coupling, all from that structure and any moments, with no further search. Spin–orbit coupling is left out unless it's named. The interpolated bands were cut into sheets at a row of energies, for a thermal mean at 295 K, and Chambers's formula was summed over the electrons' semiclassical orbits on them, without magnetic breakdown. Except in any section on phonons, the scattering isn't calculated. Every state is assumed to have either the same mean free path λ or the same relaxation time, whose size then cancels from the weak-field Hall coefficient. The Hall tensors for assumed scattering in r²SCAN, PBEsol and r²SCAN with spin–orbit coupling, at 295 K, and any bands' parts of them, come instead from further runs, in which our own code summed the weak-field limit of Chambers's formula over the sheets' triangles, with no orbits. Those sheets were cut at the usual accuracy.", "definitions": "The Hall tensor R is that of E = (R B) × J, and is negative for electrons. Its mean is a third of its trace. The Hall density is 1/|eR|, from that mean, and counts the carriers only for a single round pocket. ρλ is the resistivity times an equal path, and its mean is that of the mean conductivity. The Hall mobility is the size of the mean R over the mean resistivity, so in an anisotropic metal it mixes directions. It's left out where the anisotropy is extreme, or puts it above the mobility for every choice of axes. The ballistic conductance is per area of the named plane. x lies along a, y in the plane of a and b, and z at right angles to both.", "tests": "Our tests, as shares of a Hall tensor's largest component (or of 0.5e-10 m³/C, if that is more), for assumed scattering: in the main method, finer meshes and sheets moved about 4,000 metals' tensors at 0 K by a median 0.3%, about one in 100 by over 10%, and the worst by 56%. Our own sum over the triangles stands in for the orbits where the usual sheets failed, where ρλ differs over tenfold between directions, or where the tensors at 0 and 295 K lie very far apart. In PBEsol, VASP with BoltzTraP2 repeated 131 cells of up to 8 atoms within a median 2.5% for equal paths and 5% for equal times, though a tenth were over about 20% off, and the worst 73%. The finer settings moved the mean transverse magnetoresistance at 100 T nm by a median 0.3% of itself and up to 20%, where it's over 0.001%. HSE06's k-mesh is twice as coarse as the others', and neither it nor the phonons' meshes were tested.", "lab_check": "Our Hall coefficients missed their lab check, which was fixed beforehand for equal paths. In 15 nonmagnetic compounds at room temperature, two of them silicides and none an aluminide, the main method's differed from the measured ones by a median 59%, with one sign wrong, and 5 of 14 elements' signs were wrong too. For equal times the compounds' differed by 57%, with no sign wrong. With the phonons' own scattering they differed by 39%, with no sign wrong, in the 14 that gave a value. Most of the measurements are of films or were read off figures, and three doubtful ones were left out. Other studies of three of our worst misses, which we looked for only afterwards, differ from those used by up to tenfold and lie nearer to ours, so these figures may overstate our errors up to twofold.", "series": ["Crystals in Imm2 with 2 Cu, 1 Ge and 1+2 X in the primitive cell: Hall coefficients"], "doubts": ["Some of these results are doubtful; see the notes after them."], "with_the_phonons'_scattering": "Its phonons weren't calculated, so its stability is unchecked too.", "Hall_coefficient_at_295_K_for_assumed_scattering_1e-10_m3_C": {"r²SCAN": {"equal_mean_free_paths": {"field along a": -1240.0, "field along b": 370.0, "field along c": -1090.0, "mean": -656.0}, "equal_relaxation_times": {"field along a": -1410.0, "field along b": -305.0, "field along c": -1230.0, "mean": -982.0}}, "PBEsol": {"equal_mean_free_paths": {"field along a": -243.0, "field along b": 136.0, "field along c": -170.0, "mean": -92.4}, "equal_relaxation_times": {"field along a": -310.0, "field along b": -26.1, "field along c": -222.0, "mean": -186.0}}, "r²SCAN with spin–orbit coupling": {"equal_mean_free_paths": {"field along a": -1240.0, "field along b": 341.0, "field along c": -1120.0, "mean": -672.0}, "equal_relaxation_times": {"field along a": -1410.0, "field along b": -334.0, "field along c": -1250.0, "mean": -999.0}}}, "no_result": {"LAK": "It has a gap, or at least no Fermi surface that could be resolved at 0 K.", "HSE06": "It has a gap, or at least no Fermi surface that could be resolved at 0 K."}, "its_mean_for_equal_paths": {"sign": "All 3 methods with a value have it negative, though they share that assumption.", "range_across_methods_1e-10_m3_C": 580.0, "as_percent_of_their_mean_size": 120.0}, "from_that_mean": {"r²SCAN": {"sign": "as of electrons", "Hall_density_1e22_per_cm3": 0.00952, "Hall_density_per_atom": 0.00174, "Hall_mobility_for_each_nm_of_path_cm2_V_s": 10.1}, "PBEsol": {"sign": "as of electrons", "Hall_density_1e22_per_cm3": 0.0675, "Hall_density_per_atom": 0.0124, "Hall_mobility_for_each_nm_of_path_cm2_V_s": 4.82}, "r²SCAN with spin–orbit coupling": {"sign": "as of electrons", "Hall_density_1e22_per_cm3": 0.00928, "Hall_density_per_atom": 0.0017, "Hall_mobility_for_each_nm_of_path_cm2_V_s": 10.2}}, "by_band_in_r²SCAN_for_equal_paths": {"about": "The bands near the Fermi level, upwards in energy, but for those with next to no part. Two that a screw axis sticks together on a face of the zone count as one.", "bands": [{"percent_of_the_conductivity": 0.0, "part_of_the_mean_Hall_coefficient_1e-10_m3_C": 0.014}, {"percent_of_the_conductivity": 47.2, "part_of_the_mean_Hall_coefficient_1e-10_m3_C": 347.0}, {"percent_of_the_conductivity": 52.8, "part_of_the_mean_Hall_coefficient_1e-10_m3_C": -1000.0}]}, "magnetoresistance": {"about": "The rise of the resistivity in a field, in % and to no finer than 0.001, for equal paths. It depends only on the field times the path. A mean is over fields and currents along x, y and z. These values have no lab check.", "transverse_mean": {"r²SCAN": {"100 T nm": 4.1, "1000 T nm": 190.0}, "PBEsol": {"100 T nm": 2.7, "1000 T nm": 120.0}, "r²SCAN with spin–orbit coupling": {"100 T nm": 4.1, "1000 T nm": 190.0}}, "longitudinal_mean": {"r²SCAN": {"100 T nm": 0.2, "1000 T nm": 2.1}, "PBEsol": {"100 T nm": 0.38, "1000 T nm": 4.5}, "r²SCAN with spin–orbit coupling": {"100 T nm": 0.21, "1000 T nm": 2.2}}, "in_r²SCAN_at_100_T_nm": {"field along x": {"current along x": 0.017, "current along y": 1.8, "current along z": 0.45}, "field along y": {"current along x": 8.2, "current along y": 0.29, "current along z": 8.5}, "field along z": {"current along x": 1.1, "current along y": 4.6, "current along z": 0.3}}}, "Fermi_surface": {"r²SCAN": {"rho_lambda_1e-16_ohm_m2": {"along a": 342.0, "along b": 1470.0, "along c": 994.0, "mean": 651.0}, "mean_speed_1e5_m_s": 2.3, "ballistic_conductance_1e15_S_m2": {"(001)": 0.00859, "(100)": 0.0172, "(010)": 0.0059, "(110)": 0.0165, "(101)": 0.0149, "(011)": 0.00839, "(111)": 0.0145}}, "PBEsol": {"rho_lambda_1e-16_ohm_m2": {"along a": 98.1, "along b": 458.0, "along c": 306.0, "mean": 192.0}, "mean_speed_1e5_m_s": 2.82, "ballistic_conductance_1e15_S_m2": {"(001)": 0.0288, "(100)": 0.0594, "(010)": 0.0196, "(110)": 0.057, "(101)": 0.0513, "(011)": 0.0279, "(111)": 0.0499}}, "r²SCAN with spin–orbit coupling": {"rho_lambda_1e-16_ohm_m2": {"along a": 348.0, "along b": 1460.0, "along c": 989.0, "mean": 657.0}, "mean_speed_1e5_m_s": 2.29, "ballistic_conductance_1e15_S_m2": {"(001)": 0.00858, "(100)": 0.0169, "(010)": 0.0059, "(110)": 0.0162, "(101)": 0.0148, "(011)": 0.00838, "(111)": 0.0144}}}, "at_0_K": {"Hall_coefficient_1e-10_m3_C": {"r²SCAN": {"equal_mean_free_paths": {"field along a": -4390.0, "field along b": 4670.0, "field along c": -2600.0, "mean": -772.0}, "equal_relaxation_times": {"field along a": -6380.0, "field along b": 1960.0, "field along c": -3490.0, "mean": -2640.0}}, "PBEsol": {"equal_mean_free_paths": {"field along a": -258.0, "field along b": 236.0, "field along c": -154.0, "mean": -58.6}, "equal_relaxation_times": {"field along a": -363.0, "field along b": 47.7, "field along c": -218.0, "mean": -178.0}}, "LAK": "It has a gap, or at least no Fermi surface that could be resolved at 0 K.", "HSE06": "It has a gap, or at least no Fermi surface that could be resolved at 0 K.", "r²SCAN with spin–orbit coupling": {"equal_mean_free_paths": {"field along a": -4370.0, "field along b": 3100.0, "field along c": -4420.0, "mean": -1900.0}, "equal_relaxation_times": {"field along a": -6290.0, "field along b": 765.0, "field along c": -4920.0, "mean": -3480.0}}}, "largest_change_of_a_component_with_finer_meshes_and_sheets_in_r²SCAN": {"equal_mean_free_paths": {"1e-10_m3_C": 17.0, "percent_of_the_largest_component": 0.4}, "equal_relaxation_times": {"1e-10_m3_C": 16.0, "percent_of_the_largest_component": 0.3}}}, "copper_calculated_likewise": {"Hall_coefficient_at_295_K_1e-10_m3_C": {"with_the_phonons'_scattering": {"r²SCAN": -0.399, "PBEsol": -0.389, "RPBE": -0.477}, "equal_mean_free_paths": {"r²SCAN": -0.357, "PBEsol": -0.358, "LAK": -0.35, "HSE06": -0.375}, "equal_relaxation_times": {"r²SCAN": -0.452, "PBEsol": -0.453, "LAK": -0.444, "HSE06": -0.472}}, "transverse_magnetoresistance_at_100_T_nm_percent": {"r²SCAN": 0.027, "PBEsol": 0.027, "LAK": 0.027, "HSE06": 0.028}}, "structure_in_r²SCAN": {"conventional_cell": {"lengths_A": [3.7491, 11.1029, 5.2749], "angles_deg": [90.0, 90.0, 90.0]}, "primitive_vectors_A": [[-1.8745, 5.5515, 2.6374], [1.8745, -5.5515, 2.6374], [1.8745, 5.5515, -2.6374]], "fractional_sites": [["Cu", 0.3333, 0.0, 0.3333], ["Cu", 0.6667, 0.0, 0.6667], ["Ge", 0.0302, 0.0302, 0.0], ["S", 0.759, 0.259, 0.5], ["S", 0.4243, 0.2565, 0.1678], ["S", 0.0887, 0.2565, 0.8322]]}, "notes_on_the_results": {"doubts": ["In r²SCAN, PBEsol and r²SCAN with spin–orbit coupling its Fermi surface is small, so a slight shift of its bands or slight doping could change these values greatly.", "It has a gap, or nearly one, in LAK and HSE06, so it may be no metal. A hybrid's coarse mesh can open a false gap.", "For a field along at least one axis, the Hall coefficient's sign depends on the scattering.", "In r²SCAN its ρλ differs 4.3-fold between directions, so a polycrystal's Hall coefficient can lie far from this mean."]}, "run_times": ["relaxation of the crystal in our DFT code, with no result as it ran out of memory: 583 s on 32 vCPUs (Intel Xeon).", "r²SCAN relaxation of the crystal, with a search for lower electronic states, in our DFT code (6 atoms): 85 s on one H100.", "r²SCAN Fermi sheets at 295 K, with their orbits in a magnetic field, in our DFT code (6 atoms): 139 s on 16 vCPUs (Intel Xeon).", "r²SCAN Fermi sheets at 0 K, with their orbits in a magnetic field, in our DFT code, 2 runs (6 atoms): 53 to 187 s each on 16 vCPUs (Intel Xeon).", "PBEsol Fermi sheets at 295 K, with their orbits in a magnetic field, in our DFT code (6 atoms): 63 s on 16 vCPUs (Intel Xeon).", "PBEsol Fermi sheets at 0 K, with their orbits in a magnetic field, in our DFT code (6 atoms): 53 s on 16 vCPUs (Intel Xeon).", "LAK Fermi sheets at 295 K, with their orbits in a magnetic field, in our DFT code (6 atoms): 102 s on 16 vCPUs (Intel Xeon).", "LAK Fermi sheets at 0 K, with their orbits in a magnetic field, in our DFT code (6 atoms): 37 s on 16 vCPUs (AMD EPYC).", "HSE06 Fermi sheets at 295 K, with their orbits in a magnetic field, in our DFT code (6 atoms): 325 s on 16 vCPUs (Intel Xeon).", "HSE06 Fermi sheets at 0 K, with their orbits in a magnetic field, in our DFT code (6 atoms): 246 s on 16 vCPUs (Intel Xeon).", "r²SCAN with spin–orbit coupling Fermi sheets at 295 K, with their orbits in a magnetic field, in our DFT code (6 atoms): 346 s on 16 vCPUs (Intel Xeon).", "r²SCAN with spin–orbit coupling Fermi sheets at 0 K, with their orbits in a magnetic field, in our DFT code (6 atoms): 228 s on 16 vCPUs (Intel Xeon).", "r²SCAN Fermi sheets at 295 K, for the sum over their triangles, in our DFT code (6 atoms): 94 s on 16 vCPUs (AMD EPYC).", "PBEsol Fermi sheets at 295 K, for the sum over their triangles, in our DFT code (6 atoms): 73 s on 16 vCPUs (AMD EPYC).", "r²SCAN with spin–orbit coupling Fermi sheets at 295 K, for the sum over their triangles, in our DFT code, in which at least one calculation stopped for want of memory (6 atoms): 199 s on 16 vCPUs (AMD EPYC).", "r²SCAN with spin–orbit coupling Fermi sheets at 295 K, for the sum over their triangles, in our DFT code (6 atoms): 781 s on 32 vCPUs (Intel Xeon)."]}